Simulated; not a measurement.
{"formula": "NaIn", "space_group": "Fd-3m", "property": "plasma frequency and Fermi velocity", "method": {"name": "r²SCAN", "program": "The DFT code and BoltzTraP2 26.3.1", "known_error": "In our tests on 28 metals, its plasma frequencies missed the measured ones by 13% in the median and were mostly too high, most of all in the magnets Fe and FeSn, at 1.7 and 2.6 times the measured."}, "notes": ["BoltzTraP2 interpolated the bands from 1140 irreducible k-points. The sums over the Fermi surface are at 300 K, without spin–orbit coupling. The plasma frequency is Drude's, unscreened. All electrons are taken to have one mean free path λ, which isn't calculated. Correlations that make electrons heavier are left out."], "caution": "The crystal's structure or ground state is in some doubt; see the notes after the results.", "structure": {"origin_choice": 2, "cell": {"a": 7.322}, "sites": [["Na", "8a", 0.125, 0.125, 0.125], ["In", "8b", 0.375, 0.375, 0.375]], "relaxed_in": "r²SCAN", "starting_structure": "a measured one from the Crystallography Open Database"}, "values": {"plasma_frequency_eV": 2.96, "rms_fermi_velocity_1e5_m_per_s": 7.25, "resistivity_times_mean_free_path_1e-16_ohm_m2": 45.2}, "ground_state": {"method": "r²SCAN", "program": "dft", "energy_above_hull_meV_per_atom": 0, "magnetic_order": "none"}, "notes_on_the_results": {"notes": ["The remaining notes are on the crystal's structure and ground state.", "Learned potentials relaxed some other structures of this formula and put them higher, and DFT didn't calculate them, so one may still be lower."]}, "run_times": {"this_property": ["r²SCAN single point with band energies, 8 runs (4 atoms, 432 k-points): from 4 s (bands at 35 k-points) to 13 s (bands at 455 k-points) on 4 vCPUs (AMD EPYC), summing to 73 s.", "r²SCAN single point with band energies (4 atoms, 432 k-points, bands at 1,140 k-points): 9 s on 16 vCPUs (AMD EPYC).", "BoltzTraP2, band interpolation and Boltzmann transport, 5 runs (4 atoms, 5 bands): from 8 s (35 irreducible k-points) to 26 s (1,140 irreducible k-points) on 4 vCPUs (AMD EPYC), summing to 63 s.", "Together these used 11 vCPU-minutes."]}}